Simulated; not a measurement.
{"formula": "Sc4ZrPd", "space_group": "P4/mmm", "property": "plasma frequency and Fermi velocity", "method": {"name": "r²SCAN", "program": "The DFT code and BoltzTraP2 26.3.1", "known_error": "In our tests on 28 metals, its plasma frequencies missed the measured ones by 13% in the median and were mostly too high, most of all in the magnets Fe and FeSn, at 1.7 and 2.6 times the measured."}, "notes": ["BoltzTraP2 interpolated the bands from 390 irreducible k-points. The sums over the Fermi surface are at 300 K, without spin–orbit coupling. The plasma frequency is Drude's, unscreened. All electrons are taken to have one mean free path λ, which isn't calculated. Correlations that make electrons heavier are left out.", "These are the figures of the magnetic order that is given, and can change much with that order.", "The remaining notes are on the crystal's structure and ground state.", "r²SCAN can give a metal moments that are too large, or that the real one lacks, and can choose the wrong order."], "caution": "The crystal's structure or ground state is in some doubt; see the notes after the results.", "values": {"plasma_frequency_eV": 3.11, "rms_fermi_velocity_1e5_m_per_s": 2.97, "resistivity_times_mean_free_path_1e-16_ohm_m2": 16.1, "lowest_plasma_frequency_eV": 1.66, "highest_plasma_frequency_eV": 3.62, "resistivity_times_mean_free_path_along_best_axis_1e-16_ohm_m2": 12.3, "resistivity_times_mean_free_path_along_worst_axis_1e-16_ohm_m2": 41.8}, "structure": {"cell": {"a": 3.341, "c": 11.91}, "sites": [["Sc", "2g", 0, 0, 0.3669], ["Sc", "2h", 0.5, 0.5, 0.1793], ["Zr", "1a", 0, 0, 0], ["Pd", "1d", 0.5, 0.5, 0.5]], "relaxed_in": "r²SCAN", "starting_structure": "a calculated one from the Alexandria database"}, "ground_state": {"method": "r²SCAN", "program": "dft", "energy_above_hull_meV_per_atom": 78, "magnetic_order": "antiferromagnetic", "kind_of_order_is_decided_in_this_method": false}, "notes_on_the_results": {"notes": ["The plasma frequency is 3.62 eV in the ab plane and 1.66 along c, with a root mean square of 3.11. On their own k-mesh, these sums have 0.93 states per eV and atom at the Fermi level.", "The resistivity times λ is 12.3 × 10⁻¹⁶ Ω m² in the ab plane and 41.8 along c, with a harmonic mean of 16.1.", "The remaining notes are on the crystal's structure and ground state.", "The magnetic order is undecided, since the lowest states are too close to rank with confidence."]}, "run_times": {"this_property": ["r²SCAN single point with band energies, 5 runs (6 atoms, 726 k-points, spin-polarised): from 18 s (bands at 72 k-points) to 37 s (bands at 320 k-points) on 16 vCPUs, summing to 2.5 min.", "BoltzTraP2, band interpolation and Boltzmann transport, 3 runs (6 atoms): from 6 s (14 bands, 162 irreducible k-points) to 9 s (14 bands, 390 irreducible k-points) on 4 vCPUs (AMD EPYC), summing to 22 s.", "Together these used 41 vCPU-minutes."]}}